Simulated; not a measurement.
{"formula": "YN", "space_group": "Fm-3m", "property": "core-level shift in X-ray photoemission", "of": {"line": "N 1s", "reference": "TiN, in space group 225"}, "method": {"name": "r²SCAN without spin–orbit coupling, with a core electron taken out of one atom in a supercell of 32 atoms, and the valence electrons relaxed (ΔSCF). Our own script subtracts the reference crystal's result", "program": "VASP 6.6.1, with our DFT code and pydefect 0.10.1 for a charged supercell's images", "known_error": "In our tests on 31 lines of mostly covalent crystals with a gap and no oxygen or halogen, it missed the measured shifts by 0.3 eV on average, usually too high, and by about 0.9 in diamond, AlN and ZnS, while in ionic oxides most shifts were about 1 eV too high."}, "notes": ["The hole leaves the supercell charged. The screening part includes a correction of +0.28 eV for its periodic images, with the electrons' permittivity of 9.6 that our DFT code gives in r²SCAN.", "Counted from the valence band's top, as the known error's measurements of such crystals are too, a shift tells as much of that top as of the atom's charge. Counted from the Fermi level, as most spectra are, the line would lie higher by up to that top's real distance from the conduction band. The top is r²SCAN's, whose error differs between kinds of state, so a small shift between two crystals with unlike tops may be the functional's.", "A positive shift is a higher binding energy than the reference's. The initial-state part is from the level's depth in the ground state, and the screening part is positive where the hole is screened less well than in the reference. Satellites, vibrations and surfaces are left out.", "The level's depth is from the crystal's own cell, and the screening part from two runs of the supercell with the same settings, with the hole and without. There the hole's atom is a species of its own, and the others may have softer PAW files.", "The reference was calculated at its measured structure."], "values": {"binding_energy_from_the_valence_band_top_eV": 394.64, "binding_energy_shift_eV": -2.53, "initial_state_part_eV": -2.84, "screening_part_eV": 0.31, "counted_from": "the valence band's top", "reference_counted_from": "the Fermi level"}, "structure": {"cell": {"a": 4.896}, "sites": [["Y", "4a", 0, 0, 0], ["N", "4b", 0.5, 0.5, 0.5]], "relaxed_in": "r²SCAN", "starting_structure": "a measured one from the Crystallography Open Database"}, "ground_state": {"method": "r²SCAN", "program": "our DFT code", "energy_above_hull_meV_per_atom": 0, "magnetic_order": "none"}, "notes_on_the_results": {"notes": ["The remaining notes are on the crystal's structure and ground state.", "At its size, the gap in r²SCAN is typically 20 to 40% too narrow, by our tests, and can be under half the real one."]}, "run_times": {"this_property": ["Our DFT code, r²SCAN DFPT permittivity and Born charges with their ground state (2 atoms, 10×10×10 k-mesh, 15×15×15 k-mesh for the density and further k-points of its own for the field's response): 8 s on 4 vCPUs (AMD EPYC).", "pydefect, image-charge correction: 1 s on 4 vCPUs (Intel Xeon).", "Its runs, timed or not, include those on its reference."]}}